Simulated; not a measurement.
{"formula": "EuAuIn4", "space_group": "Cmcm", "property": "relaxed structure and formation energy", "method": {"name": "r²SCAN", "program": "our DFT code", "known_error": "On alloys and other crystals with few anions or none in our tests, it missed measured formation enthalpies by 0.05 eV per atom and volumes by 1.5% on average. Its competing phases and elements may have used one too. Put on one zero, their energies agreed within 0.13 meV per atom in nine of ten, but about one magnetic run in fifty ended in another state."}, "notes": ["A learned potential took the relaxation's first steps, and DFT finished it. No distortion of lower symmetry was looked for, except any that an order of spins or orbitals brings, so the crystal may be unstable against one.", "The values with spin–orbit coupling rest on a further run, with no atom moved and the spins started along c. All the others leave it out. In our tests on six compounds, our DFT code and VASP differed by 0.01 eV per atom on average in the coupling's effect on the formation energy.", "The hull is built from a list of measured and predicted phases of these elements, in the same method. Most of those were relaxed by a learned potential and then loosely by DFT, which in a few left the potential's cell as it was.", "In our tests the cohesive energies of 22 transition metals missed by 0.4 eV per atom on average, and a compound carries its elements' errors in proportion.", "The states at the Fermi level are averaged over about 0.1 eV.", "A label such as In1 counts that element's sites, in the structure's order.", "The formation energy is relative to distorted bcc Eu (antiferromagnetic in r²SCAN), fcc Au and tetragonal In.", "Our list of phases has no other structure of this formula, so none was compared.", "r²SCAN puts Eu's filled 4f levels too high, which narrows the gap of a compound of divalent Eu or closes it, and its volume can be 5% too small.", "r²SCAN can choose the wrong magnetic order in a metal."], "values": {"formation_energy_eV_per_atom": -0.483, "energy_above_hull_meV_per_atom": 0, "cohesive_energy_eV_per_atom": 3.02, "band_gap_eV": 0.0, "states_at_fermi_level_per_eV_per_atom": 0.33, "unenhanced_sommerfeld_coefficient_mJ_per_K2_per_mol_of_atoms": 0.78, "density_g_per_cm3": 8.98, "volume_Å3_per_atom": 24.91, "magnetic_order": "antiferromagnetic", "kind_of_order_is_decided_in_this_method": true, "net_moment_μB_per_formula_unit": 0.0, "formation_energy_with_spin_orbit_eV_per_atom": -0.495, "band_gap_with_spin_orbit_eV": 0.0, "states_at_fermi_level_with_spin_orbit_per_eV_per_atom": 0.38, "dimensions_of_bonding": 3, "is_polar": false, "nearest_neighbours_Å": {"Au–In": 2.77, "In–In": 3.05, "Eu–In": 3.21}, "neighbours": {"Eu": "13 In at 3.21 to 3.93 Å and 2 Au at 3.46 Å", "Au": "7 In (1 at 2.77, 2 at 2.79 and 4 at 2.87 Å) and 2 Eu at 3.46 Å", "In1": "6 In (2 at 3.09 and 4 at 3.17 Å) and 4 Eu at 3.66 Å", "In2": "1 Au at 2.77 Å, 8 In (4 at 3.17 and 4 at 3.40 Å) and 3 Eu (1 at 3.21 and 2 at 3.93 Å)", "In3": "3 Au (1 at 2.79 and 2 at 2.87 Å), 6 In at 3.05 to 3.43 Å and 3 Eu (2 at 3.36 and 1 at 3.70 Å)"}, "lowest_mixture_of_other_formulas": [{"formula": "AuIn2", "space_group": "Fm-3m", "share_of_atoms": 0.5, "formation_energy_eV_per_atom": -0.312, "structure_is_from": "the Materials Project"}, {"formula": "EuIn2", "space_group": "P6_3/mmc", "share_of_atoms": 0.5, "formation_energy_eV_per_atom": -0.647, "structure_is_from": "the Materials Project"}], "energy_above_that_mixture_meV_per_atom": -4}, "measured": ["Measured at an unlisted temperature: a = 4.608 Å, b = 17.045 Å and c = 7.546 Å (Sarkar et al., Crystal Growth & Design, 2013; COD 4508132). The relaxed volume is 0.9% larger. In the measured cell, the relaxed fractional coordinates put every atom within 0.03 Å of its measured place.", "Measured: volume 24.70 Å³/atom (296 K, diffraction)."], "structure": {"cell": {"a": 4.609, "b": 17.122, "c": 7.577}, "sites": [["Eu", "4c", 0, 0.3758, 0.25], ["Au", "4c", 0, 0.7252, 0.25], ["In", "4a", 0, 0, 0], ["In", "4c", 0, 0.5632, 0.25], ["In", "8f", 0, 0.1792, 0.0485]], "relaxed_in": "r²SCAN", "before_relaxation": {"source": "a measured one from the Crystallography Open Database", "space_group": "Cmcm", "cell": {"a": 4.608, "b": 17.045, "c": 7.546}, "sites": [["Eu", "4c", 0, 0.3743, 0.25], ["Au", "4c", 0, 0.7252, 0.25], ["In", "4a", 0, 0, 0], ["In", "4c", 0, 0.5635, 0.25], ["In", "8f", 0, 0.1795, 0.0492]]}}, "notes_on_the_results": {"notes": ["The relaxed crystal is itself among the listed phases, one from the Materials Project, and the Materials Project or the COD lists a sample in its space group."]}, "run_times": {"relaxation_and_ground_state": ["Our DFT code, r²SCAN single point (12 atoms, 36 k-points, spin-polarised): 19 s on 4 vCPUs (AMD EPYC).", "Our DFT code, r²SCAN single point, 13 runs (spin-polarised): from 14 s (12 atoms, 192 k-points, light settings) to 2.1 min (24 atoms, 192 k-points) on 16 vCPUs (AMD EPYC), summing to 8.6 min.", "Our DFT code, r²SCAN relaxation, 2 runs (12 atoms, spin-polarised): 23 s (160 k-points, 5 steps) and 42 s (360 k-points, 4 steps) on 16 vCPUs (AMD EPYC).", "Our DFT code, r²SCAN single point with band energies (24 atoms, 192 k-points, bands at 245 k-points, spin-polarised): 4.6 min on 16 vCPUs (AMD EPYC).", "Our DFT code, r²SCAN single point with density of states (24 atoms, 30 k-points, 240-point k-mesh for the density of states, spin-polarised): 75 s on 16 vCPUs (AMD EPYC).", "Our DFT code, r²SCAN+SOC single point with density of states (24 atoms, 30 k-points, 240-point k-mesh for the density of states): 38 min on 16 vCPUs (AMD EPYC).", "Together these used 14 vCPU-hours."]}}